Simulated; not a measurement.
{"formula": "Ca2MgAu3Al4", "space_group": "P-4m2", "property": "plasma frequency and Fermi velocity", "method": {"name": "r²SCAN", "program": "The DFT code and BoltzTraP2 26.3.1", "known_error": "In our tests on 28 metals, its plasma frequencies missed the measured ones by 13% in the median and were mostly too high, most of all in the magnets Fe and FeSn, at 1.7 and 2.6 times the measured."}, "notes": ["BoltzTraP2 interpolated the bands from 654 irreducible k-points. The sums over the Fermi surface are at 300 K, without spin–orbit coupling. The plasma frequency is Drude's, unscreened. All electrons are taken to have one mean free path λ, which isn't calculated. Correlations that make electrons heavier are left out."], "values": {"plasma_frequency_eV": 5.7, "rms_fermi_velocity_1e5_m_per_s": 7.29, "resistivity_times_mean_free_path_1e-16_ohm_m2": 11.5, "lowest_plasma_frequency_eV": 4.89, "highest_plasma_frequency_eV": 6.06, "resistivity_times_mean_free_path_along_best_axis_1e-16_ohm_m2": 10.0, "resistivity_times_mean_free_path_along_worst_axis_1e-16_ohm_m2": 15.9}, "structure": {"cell": {"a": 4.266, "c": 11.273}, "sites": [["Ca", "2g", 0, 0.5, 0.2578], ["Mg", "1a", 0, 0, 0], ["Au", "1b", 0.5, 0.5, 0], ["Au", "2g", 0, 0.5, 0.6301], ["Al", "1c", 0.5, 0.5, 0.5], ["Al", "1d", 0, 0, 0.5], ["Al", "2g", 0, 0.5, 0.8524]], "relaxed_in": "r²SCAN", "starting_structure": "a calculated one from the Alexandria database"}, "ground_state": {"method": "r²SCAN", "program": "dft", "energy_above_hull_meV_per_atom": 62, "magnetic_order": "none"}, "notes_on_the_results": {"notes": ["The plasma frequency is 6.06 eV in the ab plane and 4.89 along c, with a root mean square of 5.70. On their own k-mesh, these sums have 0.48 states per eV and atom at the Fermi level.", "The resistivity times λ is 10.0 × 10⁻¹⁶ Ω m² in the ab plane and 15.9 along c, with a harmonic mean of 11.5."]}, "run_times": {"this_property": ["r²SCAN single point with band energies (10 atoms, 256 k-points, bands at 50 k-points): 28 s on 4 vCPUs (AMD EPYC).", "r²SCAN single point with band energies, 6 runs (10 atoms, 256 k-points): from 13 s (bands at 105 k-points) to 25 s (bands at 320 k-points) on 16 vCPUs (AMD EPYC), summing to 1.8 min.", "BoltzTraP2, band interpolation and Boltzmann transport, 4 runs (10 atoms): from 6 s (7 bands, 50 irreducible k-points) to 10 s (8 bands, 654 irreducible k-points) on 4 vCPUs (Intel Xeon), summing to 31 s.", "Together these used 32 vCPU-minutes."]}}